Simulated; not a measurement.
{"formula": "Ni5As", "space_group": "C2/m", "property": "orbital make-up of the electronic states", "method": {"name": "r²SCAN, with Löwdin's projections of the states", "program": "our DFT code", "known_error": "In our tests on 61 crystals, our DFT code and VASP agreed within 0.05 eV on a centre and 1 point on a share nine times in ten, but another choice of orbitals often changes a share by 10 to 60% of itself, and typically moves a centre by 0.1 eV, or by 0.3 for an early metal's d and 0.7 for a metal's p."}, "notes": ["Our DFT code projects the states on free atoms' orbitals, made orthogonal by Löwdin's method, and our own script averages over energy, so counts and shares are approximate.", "A shell's centre is the mean energy of the middle 80% of its filled states, over all its element's atoms, and its marks are the means around their 10% and 90% points. Its count includes its share of the bonds, so a formally empty shell has one too.", "Energies are from the Fermi level, and states are counted down to −12 eV, or −17 for As 4s and As 4p. A shell may have gaps between its marks, so its centre is a mean and needn't be a level. Weight in a distant band can pull a mark far out, and the centre too.", "Densities of states are of both spins, and are converged to about 5%, except beside narrow peaks and in dips. Those at the Fermi level are averaged over about 0.1 eV, so beside a steep edge they take in its tail.", "The rest of the states lies in shells that aren't named, such as most elements' outer s, or in no orbital, as between the atoms. Most metals' empty p shells aren't projected on, so their neighbours' counts and shares take in part of that weight."], "caution": "The crystal's structure or ground state is in some doubt; see the notes after the results.", "values": {"filled_shells": {"Ni 3d": {"electrons_per_atom": 8.9, "centre_eV": -2.02, "lower_mark_eV": -3.9, "upper_mark_eV": -0.5}, "As 4s": {"electrons_per_atom": 1.6, "centre_eV": -12.97, "lower_mark_eV": -13.9, "upper_mark_eV": -6.7}, "As 4p": {"electrons_per_atom": 3.7, "centre_eV": -5.88, "lower_mark_eV": -7.7, "upper_mark_eV": -2.5}}, "states_at_the_fermi_level_per_eV_per_atom": 1.05, "mean_states_per_eV_per_atom_in_ranges_from_the_fermi_level": {"−1.5 to 0 eV": 1.92, "−0.3 to 0 eV": 1.1, "0 to 0.3 eV": 0.83, "0 to 1.5 eV": 0.5}, "shares_at_the_fermi_level_percent": {"Ni 3d": 91, "As 4p": 4, "As 4s": 1, "the rest": 4}, "states_at_the_fermi_level_per_eV_per_atom_of_its_element": {"Ni 3d": 1.15, "As 4s": 0.052, "As 4p": 0.23}}, "structure": {"cell": {"a": 5.042, "b": 6.981, "c": 7.563, "beta": 95}, "sites": [["Ni", "4g", 0, 0.2041, 0], ["Ni", "4i", 0.2552, 0, 0.5104], ["Ni", "4i", 0.3176, 0, 0.8463], ["Ni", "8j", 0.019, 0.2412, 0.6662], ["As", "4i", 0.2396, 0, 0.1942]], "relaxed_in": "r²SCAN", "starting_structure": "a calculated one, made by putting other elements into a structure from the Materials Project or the Crystallography Open Database and relaxing it with the learned potential PET-OMat"}, "ground_state": {"method": "r²SCAN", "program": "our DFT code", "energy_above_hull_meV_per_atom": 63, "magnetic_order": "antiferromagnetic", "kind_of_order_is_decided_in_this_method": false}, "notes_on_the_results": {"notes": ["Within 1.5 eV of the Fermi level the density of states, per eV and atom and averaged over about 0.1 eV, is highest (2.38) at the lower end of that range. Within 1.5 eV of the Fermi level it is lowest (0.29) at +1.25 eV.", "The remaining notes are on the crystal's structure and ground state.", "The magnetic order is undecided, since the lowest states are too close to rank with confidence. DFT often gives a metal weak moments that the real one lacks, so this one's may not be real."]}, "run_times": {"this_property": ["Our DFT code, r²SCAN single point with density of states (24 atoms, 243 k-points, 1,280-point k-mesh for the density of states, spin-polarised): 6.5 min on 16 vCPUs (Intel Xeon)."]}}